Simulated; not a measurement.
{"formula": "Eu3MnO6", "space_group": "R-3", "property": "band gap", "method": {"name": "HSE06, without phonons or spin–orbit coupling", "program": "dft", "known_error": "In our tests HSE06 and r²SCAN disagreed on which magnets are half-metals, as on Co₂MnSi and Co₂FeSi, and we have no test of one spin's gap against measurement."}, "notes": ["HSE06 exaggerates a metal's splitting of the spins, and can make a half-metal of one that really has no such gap, or no moments.", "The calculation keeps the crystal's symmetry, so it could miss a gap that needs orbitals or charges to order, or atoms to pair.", "The remaining notes are on the crystal's structure and ground state.", "r²SCAN can make the volume of a compound of divalent Eu 5% too small. It also binds trivalent Eu too weakly, by about 0.6 eV for each Eu atom beyond its usual error, in our test against measurement.", "r²SCAN+U can choose the wrong magnetic order, or give one to a crystal that really has none."], "caution": "Some of these results are doubtful; see the notes after them.", "values": {"band_gap_eV": 0.0, "gap_of_one_spin_eV": 4.16, "sizes_of_the_largest_moments_within_atomic_spheres_μB": {"Eu": 6.14, "Mn": 2.95}}, "structure": {"cell": {"a": 9.528, "c": 10.825}, "sites": [["Eu", "18f", 0.0424, 0.2687, 0.2004], ["Mn", "3a", 0, 0, 0], ["Mn", "3b", 0, 0, 0.5], ["O", "18f", 0.0272, 0.1773, 0.8971], ["O", "18f", 0.0299, 0.1885, 0.4043]], "relaxed_in": "r²SCAN+U (U = 1.7 eV on Mn)", "starting_structure": "a guess, made by putting other elements into another crystal's structure, and relaxing or resizing it with learned potentials"}, "ground_state": {"method": "r²SCAN+U", "program": "dft", "energy_above_hull_meV_per_atom": 57, "band_gap_eV": 0.0, "magnetic_order": "ferrimagnetic", "kind_of_order_is_decided_in_this_method": false}, "notes_on_the_results": {"notes": ["It is a half-metal in HSE06: the minority spin has a gap of 4.16 eV, with the Fermi level about 3.4 eV above the gap's lower edge.", "HSE06's state is the lower of two that were found with the d or f orbitals filled differently, by 2 meV per atom.", "In r²SCAN+U it is a half-metal too.", "The remaining notes are on the crystal's structure and ground state.", "Its Eu has a moment of about 6 μB, which marks it as trivalent, or nearly so. The real trivalent ion has no moment in its ground state, since its orbital moment, which is left out here, cancels its spin. r²SCAN+U also puts its one empty majority-spin 4f level at or just above the Fermi level, which closes any real gap or makes it far too narrow.", "The magnetic order is undecided, since the lowest states are too close to rank with confidence.", "The Mn ions lie on a symmetry axis and, by a rough count from the net moment, may have their d level partly filled. Uniform strains that split it led to no clearly lower state, but no run started from a Jahn–Teller distortion that alternates from ion to ion. So r²SCAN+U could have missed a gap that needs such a distortion, or an order of the orbitals or charges.", "r²SCAN puts europium's filled 4f states too high, which often closes a gap, and then makes its magnetic order unreliable. In that functional the crystal's electrons nearly fill whole bands, so the real one may well be a semiconductor."]}, "run_times": {"this_property": ["HSE06 single point with band energies, 2 runs (20 atoms, 54 k-points, bands at 7 k-points, spin-polarised): 2.4 to 4.5 min each on 16 vCPUs (Intel Xeon).", "PBEsol+U single point, 6 runs (20 atoms, 3×3×3 k-mesh, spin-polarised): 15 to 59 s each on 4 vCPUs (Intel Xeon), summing to 3.5 min.", "PBEsol+U search for the lowest filling of the orbitals (20 atoms, 3×3×3 k-mesh, spin-polarised, light settings): 7.3 min on 4 vCPUs (Intel Xeon).", "Together these used 2.6 vCPU-hours."]}}